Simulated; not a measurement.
{"formula": "VAu2", "space_group": "Immm", "property": "altermagnetism and spin splitting", "method": {"name": "r²SCAN", "program": "dft", "known_error": "Its classing of a given order agreed with a second analysis for all 137 antiferromagnets in our tests, so it is as sure as the calculated order and structure."}, "notes": ["These values belong to the calculated collinear order, which may well not be the real one, and another order would have others.", "In the calculated order, spins are opposed in all of the V–V pairs at 3.27 Å and in none at 3.58 Å. The real crystal's pattern can be another.", "The values leave out spin–orbit coupling.", "The remaining notes are on the crystal's structure and ground state.", "A measured crystal that otherwise matches it is reported with a distortion to a lower symmetry, which the calculated one lacks.", "r²SCAN can give a metal moments that are too large, or that the real one lacks, and can choose the wrong order.", "r²SCAN's large moments on V made several metals' volumes over 5% too large in our tests."], "caution": "The crystal's structure or ground state is in some doubt; see the notes after the results.", "structure": {"cell": {"a": 3.265, "b": 3.576, "c": 8.574}, "sites": [["V", "2a", 0, 0, 0], ["Au", "4i", 0, 0, 0.3368]], "relaxed_in": "r²SCAN", "starting_structure": "a measured one from the Crystallography Open Database"}, "values": {"is_altermagnet": false, "largest_spin_moment_within_a_sphere_μB": 2.21}, "ground_state": {"method": "r²SCAN", "program": "dft", "energy_above_hull_meV_per_atom": 0, "magnetic_order": "antiferromagnetic"}, "notes_on_the_results": {"notes": ["It isn't an altermagnet, since a translation takes one spin's atoms to the other's, which makes the two spins' bands the same at every k-point. None of the orders that were searched is one.", "The remaining notes are on the crystal's structure and ground state.", "The crystal's relaxation began in space group Cmcm with 6 atoms in the primitive cell, and ended within 0.03 Å of the higher symmetry of space group Immm.", "Learned potentials relaxed some other structures of this formula and put them higher, and DFT didn't calculate them, so one may still be lower."]}}